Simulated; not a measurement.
{"formula": "Sc5ZrIn6", "space_group": "Immm", "property": "Bader charges", "method": {"name": "r²SCAN, with Bader's analysis of the density", "program": "our DFT code", "known_error": "In our tests on over 100 crystals, our DFT code's and VASP's mean charges of an element differed by 0.01 e in the median, and by about 0.3 e at most, in perchlorates, where our DFT code's match a calculation with all the electrons."}, "notes": ["Sites are numbered by element in the order of the structure's list, and are given only where an element's atoms differ by 0.05 e or more.", "A Bader charge is not an oxidation state: in a salt it's usually smaller, and in an alloy it also counts how the atoms share the space.", "Our own script averages the atoms' charges, and gives any maximum of the density on a bond between two like atoms of a non-metal or metalloid to those atoms.", "Electrons between the atoms, as in an electride, count as an atom's unless the density has a maximum there.", "The remaining notes are on the crystal's structure and ground state.", "r²SCAN can give a metal moments that are too large, or that the real one lacks, and can choose the wrong order."], "caution": "The crystal's structure or ground state is in some doubt; see the notes after the results.", "values": {"mean_charges_e": {"Sc": 1.26, "Zr": 0.81, "In": -1.18}, "charges_of_unlike_sites_e": {"In1": -1.14, "In2": -1.2}, "mean_basin_volumes_Å3": {"Sc": 13.7, "Zr": 20.0, "In": 29.7}}, "structure": {"cell": {"a": 4.497, "b": 8.79, "c": 13.487}, "sites": [["Sc", "2a", 0, 0, 0], ["Sc", "4i", 0, 0, 0.3346], ["Sc", "4j", 0.5, 0, 0.1677], ["Zr", "2d", 0.5, 0, 0.5], ["In", "4h", 0, 0.2521, 0.5], ["In", "8l", 0, 0.249, 0.1668]], "relaxed_in": "r²SCAN", "starting_structure": "a calculated one from the Alexandria database"}, "ground_state": {"method": "r²SCAN", "program": "our DFT code", "energy_above_hull_meV_per_atom": 6, "magnetic_order": "antiferromagnetic", "kind_of_order_is_decided_in_this_method": false}, "notes_on_the_results": {"notes": ["The remaining notes are on the crystal's structure and ground state.", "The magnetic order is undecided, since the lowest states are too close to rank with confidence."]}, "run_times": {"this_property": ["Our DFT code, r²SCAN single point with Bader charges (24 atoms, 162 k-points, spin-polarised): 86 s on 16 vCPUs (AMD EPYC)."]}}